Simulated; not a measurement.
{"material": "amorphous Ga₄₃Sn₄₀Zn₁₇ oxide", "nominal_atomic_percent": {"Ga": 16.44, "O": 61.76, "Sn": 15.3, "Zn": 6.5}, "how_its_cells_were_made": "The learned potential PET-MAD-S 1.6 cooled 6 melts of about 98 atoms (starting temperature 3300 to 3500 K) at 72 to 77 K/ps, with its pressure corrected to DFT's, to 45% of their starting temperature, and then to 300 K in a few ps. VASP, in r²SCAN+rVV10 without spin, then relaxed each glass's atoms and volume at 0 K. Springs kept the hot anions from pairing. So fast a quench leaves more disorder than a real glass has, and the composition may really crystallise or unmix.", "cell": "Number 1 of 6. One cell's values scatter about the glass's.", "atoms_in_the_cell": {"Ga": 16, "O": 60, "Sn": 15, "Zn": 6}, "structure": {"method": "A learned potential's quench, last relaxed in r²SCAN+rVV10 by our DFT code.", "cubic_cell_side_angstrom": 10.582, "positions_angstrom": {"Ga": [[5.91, 1.17, 1.36], [3.23, 9.99, 2.86], [8.42, 0.15, 2.66], [1.49, 3.81, 10.38], [1.41, 3.53, 5.63], [4.34, 9.97, 7.68], [9.23, 4.94, 1.05], [6.19, 2.98, 5.33], [8.65, 4.14, 8.9], [5.41, 3.36, 10.19], [1.55, 9.13, 8.88], [0.52, 8.7, 4.9], [6.33, 5.01, 7.71], [4.0, 6.17, 8.78], [8.99, 2.19, 0.49], [1.99, 6.91, 0.48]], "O": [[1.75, 2.55, 8.93], [0.15, 8.25, 3.17], [5.34, 2.93, 1.42], [6.62, 1.22, 5.6], [3.24, 8.18, 1.67], [9.31, 2.46, 9.19], [3.83, 6.67, 4.28], [4.4, 0.14, 1.23], [6.7, 0.66, 2.92], [2.82, 10.17, 9.75], [2.23, 5.68, 1.85], [6.7, 7.13, 3.68], [8.17, 10.51, 7.67], [5.8, 6.0, 6.19], [5.46, 9.57, 9.05], [6.85, 4.02, 9.36], [7.93, 7.57, 7.44], [0.45, 7.78, 8.14], [8.97, 5.69, 9.86], [7.79, 6.25, 1.43], [0.25, 4.41, 6.99], [5.54, 3.45, 7.0], [7.26, 1.2, 0.13], [3.95, 0.8, 4.02], [1.57, 5.53, 9.76], [0.18, 10.45, 8.62], [9.27, 2.26, 6.47], [7.44, 9.37, 4.96], [8.86, 6.53, 4.93], [1.26, 1.74, 6.16], [10.01, 9.47, 6.09], [5.07, 3.67, 4.01], [4.09, 4.39, 9.23], [4.83, 9.08, 3.35], [2.71, 9.11, 7.35], [5.05, 5.37, 1.92], [7.62, 3.84, 4.53], [8.13, 4.79, 7.28], [8.66, 9.0, 2.0], [9.47, 0.61, 4.03], [2.27, 9.39, 4.67], [2.48, 4.23, 3.99], [1.27, 6.95, 5.21], [3.95, 0.99, 6.93], [4.56, 1.86, 9.53], [9.64, 0.65, 1.28], [2.66, 3.0, 1.0], [5.84, 7.97, 0.8], [0.8, 8.33, 0.16], [10.09, 5.93, 2.38], [8.34, 8.76, 9.8], [3.28, 7.5, 9.77], [5.88, 6.44, 8.92], [1.77, 0.08, 1.96], [8.11, 3.51, 1.51], [3.12, 6.37, 7.18], [0.1, 4.18, 4.4], [10.45, 3.58, 0.62], [3.02, 3.83, 6.45], [5.0, 8.99, 6.1]], "Sn": [[8.57, 0.45, 5.77], [0.13, 1.76, 7.87], [4.29, 9.05, 0.05], [3.73, 2.73, 7.92], [8.65, 7.25, 3.0], [3.71, 3.96, 2.42], [3.21, 7.85, 5.8], [4.94, 7.24, 2.61], [7.34, 7.08, 10.19], [0.17, 9.56, 1.58], [9.16, 4.43, 5.64], [7.06, 7.46, 5.7], [5.66, 10.38, 4.57], [9.34, 8.86, 7.98], [1.16, 5.75, 3.55]], "Zn": [[2.93, 1.21, 0.24], [4.2, 5.0, 5.38], [1.09, 5.97, 7.84], [6.7, 4.18, 2.68], [7.21, 10.46, 9.34], [2.65, 0.64, 5.48]]}}, "density": {"method": "The volume that VASP's r²SCAN+rVV10 gave after the learned potential's quench.", "known_error": "It was 4% from the measured density (root mean square) in 45 oxide glasses and dense films.", "g_per_cm3": 5.95}, "thermal_conductivity": {"method": "Calculated by the harmonic theory of Allen and Feldman, in r²SCAN+rVV10 without spin, by our plane-wave PAW DFT code. That relaxed the cell's atoms again at its volume, to 0.003 eV/Å, and found its force constants by perturbation theory, at 500 eV and Γ. They were interpolated to 4×4×4 wavevectors, with the long-ranged forces of the Born charges. A mode's diffusivity sums its couplings to the others by the heat flux, and we gave that sum's delta function a Gaussian's standard deviation of 1.1 meV, which is four spacings of the lower half of the modes. The modes have Bose–Einstein statistics, and the structure is frozen at every temperature. Anharmonicity, the long free paths of sound waves, any electrons' heat and a film's interfaces are left out.", "known_error": "It usually reads low, and it failed its check on films. For about 55 bulk oxide glasses at room temperature, it gave a median 0.8 of the measured value, and 0.65 to 1.1 for eight in ten. About a quarter of those were measured as diffusivities, which we multiplied by our own heat capacities. For 19 oxide and nitride films the median was 0.8 too, but that range was 0.5 to 1.6, and it predicted the changes between one laboratory's films no better than assuming none. In–Zn and In–Ga–Zn oxides read 0.45 to 0.75, and no oxide of Hf or Zr could be checked. Other temperatures are nearly unchecked, and the cold values can be much lower still, as Si₃N₄'s was at 100 K.", "at_300_k_w_per_m_k": 0.807, "along_x_y_and_z_at_300_k_w_per_m_k": [0.819, 0.787, 0.815], "by_temperature_w_per_m_k": {"100 K": 0.446, "150 K": 0.591, "200 K": 0.69, "250 K": 0.758, "300 K": 0.807, "400 K": 0.867, "500 K": 0.9, "600 K": 0.919}}, "dielectric_response": {"method": "Perturbation theory in r²SCAN+rVV10 by our DFT code, on a shifted 2×2×2 mesh, with the ions' part from the harmonic modes at Γ. One soft mode can dominate that part in a cell.", "known_error": "These weren't themselves checked against measurements. In 356 oxide cells both constants were a median 2% above those of a method in VASP, whose static constant erred by about 25% against measured oxides. That one was 1.6 to 1.8 times too high for five of nine films with much La or Zr, and only 0.4 to 0.6 of the four highest measured constants, those of Nb₂O₅, SrTa₂O₆, LaLuO₃ and a bismuth borate.", "electronic_dielectric_constant": 3.99, "static_dielectric_constant": 14.2, "mean_born_charges_e": {"Ga": 2.98, "O": -2.03, "Sn": 4.04, "Zn": 2.27}}, "run_times": ["r²SCAN+rVV10 relaxation, perturbation theory with a field and Allen–Feldman sums in our DFT code (97 atoms): 541 s on 16 vCPUs (AMD EPYC)."]}